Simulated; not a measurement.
{"formula": "AuIrS2", "space_group": "R-3m", "property": "lattice thermal conductivity", "of": {"temperature_K": 300}, "method": {"name": "the phonons' Boltzmann equation with three-phonon, four-phonon and isotope scattering, and wave-like tunnelling between branches, on forces from r²SCAN", "program": "The DFT code, phono3py 4.13 and FourPhonon 1.3, with our own scripts for the force constants", "known_error": "In our test of r²SCAN near 300 K on 44 crystals that are bonded in three dimensions, it lay typically 13% above single crystals' measured values and 50% above polycrystals', and one in ten was off by a factor of 2."}, "notes": ["The conductivity is a mean over directions, for the perfect lattice as it is at 0 K, whether or not that survives to this temperature.", "The force constants were fitted to the forces in 108 randomly displaced supercells, with Born charges found by perturbation theory with r²SCAN.", "The strongest bonds set the cubic forces' share, which says little of a loosely held atom.", "The carriers' medians are weighted by the heat that each mode carries, and that of the free path needn't be the product of the other two. These medians follow whichever modes still carry the heat, so more scattering can raise them.", "Branches are counted from the lowest at each wavevector.", "The phonons' mesh has 3,969 wavevectors, and a listed mode's share of the heat is that of all its equivalent wavevectors together. The modes nearest Γ also stand for the longer waves that the mesh misses, so their shares, and those of the lowest frequencies, depend on the mesh.", "The grains' walls are taken to scatter every phonon. The values by axis within one grain include tunnelling.", "The crystal is taken as perfectly ordered, and any mixing of its elements on one kind of site, as in a solid solution, would usually lower the conductivity, and greatly if their masses differ widely.", "Wavevectors q are in the reciprocal axes of the conventional cell.", "The values leave out spin–orbit coupling.", "The remaining notes are on the crystal's structure and ground state.", "The gap in r²SCAN is typically 20 to 30% too narrow, by our tests."], "structure": {"cell": {"a": 3.582, "c": 20.759}, "sites": [["Au", "3a", 0, 0, 0], ["Ir", "3b", 0, 0, 0.5], ["S", "6c", 0, 0, 0.1109]], "relaxed_in": "r²SCAN", "starting_structure": "a calculated one from the Open Quantum Materials Database"}, "values": {"conductivity_W_per_m_K": 38, "conductivity_by_axis_W_per_m_K": {"a": 38, "b": 38, "c": 38}, "isotopically_pure_conductivity_W_per_m_K": 38, "conductivity_in_100_nm_grains_W_per_m_K": 15, "conductivity_by_axis_within_one_100_nm_grain_W_per_m_K": {"a": 16, "b": 16, "c": 14}, "frequency_below_which_heat_is_carried_in_100_nm_grains_cm-1": {"50%": 93, "90%": 160}, "percent_of_heat_by_the_lowest_three_branches_in_100_nm_grains": 49, "lattice_thermal_diffusivity_mm2_per_s": 20, "isochoric_heat_capacity_MJ_per_m3_K": 1.88, "heat_carriers": {"median_free_path_nm": 140, "median_speed_km_per_s": 2.5, "median_lifetime_ps": 54, "percent_of_heat_capacity_that_carries_half_the_heat": 3.0}, "frequency_below_which_heat_is_carried_cm-1": {"50%": 62, "90%": 134}, "percent_of_heat_by_frequency_cm-1": {"0 to 20": 11, "20 to 40": 25, "40 to 60": 13, "60 to 80": 11, "80 to 100": 13, "100 to 120": 10, "120 to 140": 9, "140 to 160": 4, "over 160": 5}, "percent_of_heat_by_branch": {"1": 18, "2": 19, "3": 29, "4": 15, "5": 13, "6": 4, "7 to 12": 2}, "modes_that_carry_the_most_heat": [{"branch": 3, "at": "q = (1/21, 0, 0)", "equivalent_wavevectors": 6, "frequency_cm-1": 21, "speed_km_per_s": 3.9, "lifetime_ps": 470, "percent_of_heat": 2.7}, {"branch": 1, "at": "q = (1/21, 0, 0)", "equivalent_wavevectors": 6, "frequency_cm-1": 8, "speed_km_per_s": 1.7, "lifetime_ps": 2400, "percent_of_heat": 2.5}, {"branch": 3, "at": "q = (0, 1/21, 1/3)", "equivalent_wavevectors": 6, "frequency_cm-1": 35, "speed_km_per_s": 5.1, "lifetime_ps": 200, "percent_of_heat": 1.8}, {"branch": 2, "at": "q = (1/21, 0, 0)", "equivalent_wavevectors": 6, "frequency_cm-1": 12, "speed_km_per_s": 2.3, "lifetime_ps": 880, "percent_of_heat": 1.8}, {"branch": 3, "at": "q = (1/21, 0, 1/3)", "equivalent_wavevectors": 6, "frequency_cm-1": 35, "speed_km_per_s": 5.1, "lifetime_ps": 170, "percent_of_heat": 1.6}, {"branch": 2, "at": "q = (0, 1/21, 1/3)", "equivalent_wavevectors": 6, "frequency_cm-1": 19, "speed_km_per_s": 2.7, "lifetime_ps": 520, "percent_of_heat": 1.4}, {"branch": 1, "at": "q = (1/21, 0, 1/3)", "equivalent_wavevectors": 6, "frequency_cm-1": 15, "speed_km_per_s": 2.2, "lifetime_ps": 760, "percent_of_heat": 1.3}, {"branch": 2, "at": "q = (1/21, 1/21, 1/3)", "equivalent_wavevectors": 12, "frequency_cm-1": 26, "speed_km_per_s": 2.6, "lifetime_ps": 290, "percent_of_heat": 1.1}], "heat_capacity_weighted_anharmonic_linewidth_percent_of_frequency": 0.42, "cubic_forces_at_classical_thermal_displacements_percent_of_harmonic": 13, "four_phonon_percent_of_heat_carrying_phonons_scattering": 15, "tunnelling_percent_of_conductivity": 0}, "ground_state": {"method": "r²SCAN", "program": "dft", "energy_above_hull_meV_per_atom": 0, "magnetic_order": "none"}, "notes_on_the_results": {"notes": ["The conductivity would be 33% higher without four-phonon scattering, and 1% lower in the relaxation-time approximation. The rise without four-phonon scattering is more than those collisions' share suggests, partly since it rests on modes with little other scattering, which are sampled coarsely.", "Our own correction for the longest sound waves, which phono3py's mesh samples poorly, gives 7% of the conductivity.", "By the fitted force constants, the lowest optical mode at Γ is 79 cm⁻¹, moving the atoms mostly perpendicular to c, with 56% of its kinetic energy on Au and 38% on Ir; and the lowest mode of the waves that double the cell, at q = (0, 1/2, 1), is 25 cm⁻¹, moving the atoms mostly perpendicular to c, with 96% of its kinetic energy on Au. Under 40 cm⁻¹ the fit can be off by tens of cm⁻¹, and can hide a weak instability. A mode can be low because its atoms are heavy, so these shares needn't show which atom is held most loosely.", "A separate calculation of its harmonic spectrum, by frozen waves, found no imaginary mode at its own wavevectors."]}, "run_times": {"this_property": ["Drawing of randomly displaced supercells: 1 s on 4 vCPUs (Intel Xeon).", "r²SCAN single point, 106 runs: from 8 s (16 atoms, 18 k-points) to 30 s (32 atoms, 12 k-points) on 4 vCPUs (AMD EPYC), summing to 32 min.", "r²SCAN single point, 6 runs: from 9 s (28 atoms, 20 k-points) to 18 s (32 atoms, 24 k-points) on 16 vCPUs (AMD EPYC), summing to 85 s.", "r²SCAN DFPT permittivity and Born charges with their ground state (4 atoms, 242 k-points, further k-points of its own for the field's response): 21 s on 4 vCPUs (AMD EPYC).", "phono3py and FourPhonon, phonon Boltzmann transport with three-phonon scattering and randomly sampled four-phonon processes, after a fit of force constants to given forces (4 atoms, 3,969 three-phonon q-points): 4.8 min on 16 vCPUs (Intel Xeon).", "Together these used 3.8 vCPU-hours."]}}